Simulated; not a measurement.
{"formula": "SnGeF6", "space_group": "Fm-3m", "property": "Mössbauer parameters", "of": {"nucleus": "119Sn"}, "method": {"name": "r²SCAN", "program": "dft", "known_error": "In our tests its isomer shifts missed 27 measured ones by 0.12 mm/s on average, and its splittings were typically a quarter off, and too large for tin(II)."}, "notes": ["The parameters are for atoms at rest. Velocities are for the γ ray of 23.87 keV.", "The isomer shift is against CaSnO₃ or SnO₂, from the density at the nucleus by a straight line that is fitted to the measured shifts of 27 sites. How well it ranks similar crystals hasn't been tested.", "The values leave out spin–orbit coupling.", "The remaining notes are on the crystal's structure and ground state.", "The gap of a halide in r²SCAN is typically 25 to 35% too narrow, by our tests."], "values": {"sites": {"Sn": {"isomer_shift_mm_per_s": 4.7, "quadrupole_splitting_mm_per_s": 0}}}, "structure": {"cell": {"a": 8.378}, "sites": [["Sn", "4a", 0, 0, 0], ["Ge", "4b", 0.5, 0.5, 0.5], ["F", "24e", 0.2845, 0, 0]], "relaxed_in": "r²SCAN", "starting_structure": "a calculated one, made by putting other elements into a structure from the Materials Project or the Crystallography Open Database and relaxing it with the learned potential PET-OMat"}, "ground_state": {"method": "r²SCAN", "program": "dft", "energy_above_hull_meV_per_atom": 51, "magnetic_order": "none"}, "notes_on_the_results": {"notes": ["By Löwdin's projections, Sn's valence shell holds 1.92 s and 0.76 p electrons. These counts move charge from anions to cations, so they compare only between sites with like neighbours, and to about 0.03 electron. In a few test crystals an s electron was worth about +3.6 mm/s of shift, and a p electron −0.4.", "The remaining notes are on the crystal's structure and ground state.", "The crystal lies 51 meV per atom above another structure of this formula, one from Alexandria in space group C2/c."]}, "run_times": {"this_property": ["r²SCAN single point with electric field gradients (8 atoms, 7×7×7 k-mesh): 4 s on 4 vCPUs (AMD EPYC).", "r²SCAN single point (8 atoms, 7×7×7 k-mesh): 5 s on 4 vCPUs (AMD EPYC).", "Together these used 36 vCPU-seconds."]}}